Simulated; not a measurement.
{"title": "Co-reactant's ligand exchange, on hydroxylated monoclinic ZrO₂(001), with 7.5 bridging OH per nm²: first HfCp(NMe₂)₃ binds at O–H and loses NMe₂ as HNMe₂; and in this step H₂O replaces the grafted group's NMe₂ with OH, releasing HNMe₂", "sort": "co-reactant's ligand exchange", "process": "Steps of this sort occur in a co-reactant's half-cycle of atomic layer deposition. These molecules and this surface are one of many combinations that were calculated for comparison, and need not be a working process.", "equation": "O–Hf(C₅H₅)(NMe₂)₂* + H₂O → O–Hf(C₅H₅)(NMe₂)(OH)* + HNMe₂", "notation": "A star marks what is bound to the surface. The atoms before a grafted atom count the surface's hydrogens that its ligands have taken, and it may be bonded to more. Cp is cyclopentadienyl and NMe₂ is dimethylamido.", "surface": "hydroxylated monoclinic ZrO₂(001), with 7.5 bridging OH per nm², carrying the product of O–H* + HfCp(NMe₂)₃ → O–Hf(C₅H₅)(NMe₂)₂* + HNMe₂. Its Hf atom is bonded to two O and one OH of the face's own", "molecules": ["HfCp(NMe₂)₃, (cyclopentadienyl)tris(dimethylamido)hafnium", "H₂O, water", "HNMe₂, dimethylamine"], "series": [{"series": "on several surfaces: first HfCp(NMe₂)₃ binds at X–H and loses NMe₂ as HNMe₂; and in this step H₂O replaces the grafted group's NMe₂ with OH, releasing HNMe₂", "what_changes": "the surface", "here": "hydroxylated monoclinic ZrO₂(001), with 7.5 bridging OH per nm²"}, {"series": "on hydroxylated monoclinic ZrO₂(001), with 7.5 bridging OH per nm²: first M(C₅H₅)(NMe₂)₃ binds at O–H and loses NMe₂ as HNMe₂; and in this step H₂O replaces the grafted group's NMe₂ with OH, releasing HNMe₂", "what_changes": "the central atom M", "here": "Hf"}, {"series": "on hydroxylated monoclinic ZrO₂(001), with 7.5 bridging OH per nm²: first a precursor of Hf binds at O–H and loses NMe₂ as HNMe₂; and in this step H₂O replaces the grafted group's NMe₂ with OH, releasing HNMe₂", "what_changes": "the rest of the precursor", "here": "HfCp(NMe₂)₃"}], "method": {"slab": "The slab was cut from the bulk crystal, with 4 trilayers, of which the lowest is held. Water was split on it, at places that were sought with the learned potential PET-MAD and ranked in r²SCAN+rVV10. Its back has the same ending, which is held too. The cell has r²SCAN+rVV10's own lattice constants. For this record DFT relaxed all but the 36 held atoms of the slab's 148 (HfZr₃₂C₉H₃₂N₂O₇₂), in a periodic cell of 10.26 by 10.46 Å at 90° (1.07 nm²) that is 30 Å high.", "dft": "Plane-wave PAW DFT in our DFT code, with a cutoff of 540 eV (around which the plane waves fade out), the Γ point alone, Gaussian smearing of 0.01 eV and a dipole correction. Each gas is one molecule in a box, at the same cutoff. Structures were converged on r²SCAN+rVV10's own forces, to 0.03 eV/Å unless a doubt says otherwise, by our optimiser, in which a learned potential only chooses the next point. Each energy is then a single point with a search for lower electronic states, magnetic ones included. The values in HSE06-D3(BJ), rev-vdW-DF2, RPBE and ωB97M-V are such single points on r²SCAN+rVV10's structures, and not those methods' own minima or saddles. RPBE has no dispersion term, so can put a state that dispersion binds, as it does a large adsorbed molecule, far too high.", "search": "Paths were searched with the potential PET-MAD (PET-MAD-S 1.6, learned from r²SCAN without spin), with D3(BJ) added. From 8 choices of reacting atoms it relaxed 217 poses with the bonds half made, tried to climb from 34 of them to saddles, and drove the bonds from 20 other starts, and found 36 paths, repeats included. The choices were of these sorts: at the grafted Hf, with the molecule's hydrogen going straight to the NMe₂; at the grafted Hf, with the molecule's proton passed on by an OH bonded to two Zr; at the grafted Hf, with the molecule's proton passed on by an OH bonded to one Hf and two Zr. A second learned potential made 178 further searches for saddles and relaxed 200 poses of the adsorbed gas. The path that is given began as the second potential's proposal. 7 of the lowest paths were then tried in DFT. Each saddle has a negative curvature in DFT, and was followed down on both sides. A lower path, or another reaction altogether, may exist. Any barrier between the gas and the path's start wasn't searched for in DFT.", "zero_point_terms": "They are harmonic, from the vibrations of 13 atoms at and around the reacting bonds, with all the others held. Each is for r²SCAN+rVV10's own states, and needn't suit a method whose value is between others. ", "warnings": "The optimiser's points go through the program's interface for dynamics, which can warn of a trajectory's energy whenever the search jumps to an unrelated structure. A real change of electronic state at a given structure shows against its single point, and is then listed as a doubt."}, "known_errors": ["This sort of step missed our check against measurements. Against 4 measured apparent activation energies, of silanes with silica's OH and of water with Al–CH₃, with zero-point terms added, r²SCAN+rVV10 was off by 0.27 eV on average (31% of their mean size), and too low in 2. On the same structures the error was 0.26 eV (30%) in HSE06-D3(BJ), 0.28 eV (33%) in rev-vdW-DF2, 0.48 eV (56%) in RPBE. Of 5 differences over 0.3 eV between those cases, r²SCAN+rVV10 had the right sign in 3, and was off by 0.45 eV (55%) on average. One reference was measured in supercritical CO₂, and one is our slope through two measured rates. No barrier of a metal precursor, or on a nitride, was checked. As a rough test of energies, one molecule's ligand exchanges in r²SCAN+rVV10 released this share of a whole cycle's measured heat, which includes the film's condensation: 72% for Al₂O₃.", "In 97 random steps of this kind, searched with one potential, a second search with twice the tries found a path more than 0.1 eV lower, or one with no barrier, in 16, where barriers averaged 0.9 eV. Three slower ones hadn't ended, and neither search can find a mechanism that wasn't among its routes.", "On our structures, mostly of non-metals, VASP's single points repeated 133 of r²SCAN+rVV10's barriers to 0.008 eV on average (1% of their mean size), and 159 reaction energies to 0.012 eV (1%). A finer k-mesh moved such values by under 0.01 eV on average (under 1%), and by 0.17 eV at most.", "Energies are electronic ones, extrapolated to no smearing, with no zero-point, thermal or entropy terms and no spin–orbit coupling. They hold for this slab and coverage, and the slab's size wasn't varied for this case."], "doubts": ["Some of these results are doubtful; see the notes after them."], "reacting_bonds": {"site_and_mechanism": "at the grafted Hf, with the molecule's hydrogen going straight to the NMe₂", "bonds_to_form": ["H150–N132", "Hf120–O149"], "bonds_to_break": ["O149–H150"], "bonds_free_to_break_or_stay": ["Hf120–N132"]}, "outcome": "Two saddles were found on the path.", "values": [{"quantity": "barrier", "definition": "The energy of saddle 1 less that of the adsorbed complex. It's the path's largest rise from a minimum to a later saddle. The path itself starts 0.64 eV above the latter, and no barrier between those two was calculated. In rev-vdW-DF2, RPBE and ωB97M-V, another of the path's saddles or minima gives a larger value, which is the one given.", "eV": {"r²SCAN+rVV10": 1.06, "HSE06-D3(BJ)": 0.93, "rev-vdW-DF2": 0.98, "RPBE": 0.83, "ωB97M-V": 1.17}, "agreement": "The slab's 4 methods with dispersion span 0.24 eV, or 23% of r²SCAN+rVV10's value.", "zero_point_term_to_add_eV": {"r²SCAN+rVV10": -0.04}}, {"quantity": "saddle's energy from the gas", "definition": "The energy of saddle 1 less that of the reactants apart. It's negative where the saddle lies below the gas's level. In rev-vdW-DF2, RPBE and ωB97M-V, another of the path's saddles or minima gives a larger value, which is the one given.", "eV": {"r²SCAN+rVV10": 0.1, "HSE06-D3(BJ)": 0.08, "rev-vdW-DF2": 0.15, "RPBE": 0.62, "ωB97M-V": 0.23}, "agreement": "The slab's 4 methods with dispersion agree on the sign, and span 0.15 eV. RPBE, without dispersion, has the same sign as r²SCAN+rVV10.", "zero_point_term_to_add_eV": {"r²SCAN+rVV10": 0.07}}, {"quantity": "reverse barrier", "definition": "The energy of saddle 1 less that of the path's end. It's the largest such rise on the way back from the path's end. In rev-vdW-DF2, RPBE and ωB97M-V, another of the path's saddles or minima gives a larger value, which is the one given.", "eV": {"r²SCAN+rVV10": 0.8, "HSE06-D3(BJ)": 0.73, "rev-vdW-DF2": 0.71, "RPBE": 0.55, "ωB97M-V": 0.84}, "agreement": "The slab's 4 methods with dispersion span 0.13 eV, or 16% of r²SCAN+rVV10's value.", "zero_point_term_to_add_eV": {"r²SCAN+rVV10": -0.07}}, {"quantity": "adsorption energy", "definition": "The energy of the adsorbed complex less that of the reactants apart. It's negative where the gas binds, before it reacts. Only places near the reacting sites were searched.", "eV": {"r²SCAN+rVV10": -0.96, "HSE06-D3(BJ)": -0.85, "rev-vdW-DF2": -0.82, "RPBE": -0.21, "ωB97M-V": -0.94}, "agreement": "The slab's 4 methods with dispersion agree on the sign, and span 0.14 eV, or 15% of r²SCAN+rVV10's value. RPBE, without dispersion, has the same sign as r²SCAN+rVV10.", "zero_point_term_to_add_eV": {"r²SCAN+rVV10": 0.11}}, {"quantity": "reaction energy", "definition": "The energy of the products apart less that of the reactants apart. It's negative where the step releases energy. The surface after was relaxed from this path's end, and may not be in its lowest form.", "eV": {"r²SCAN+rVV10": -0.56, "HSE06-D3(BJ)": -0.56, "rev-vdW-DF2": -0.57, "RPBE": -1.2, "ωB97M-V": -0.42}, "agreement": "The slab's 4 methods with dispersion agree on the sign, and span 0.15 eV, or 27% of r²SCAN+rVV10's value. RPBE, without dispersion, has the same sign as r²SCAN+rVV10.", "zero_point_term_to_add_eV": {"r²SCAN+rVV10": 0.03}}, {"quantity": "reaction energy to the lowest product found", "definition": "The same equation's energy, to the lowest product of a separate search over sites and conformers, which a learned potential proposed and DFT relaxed. No path to that product was calculated. This case's series take this value. Its route or site, before it relaxed: at the grafted Hf, with the molecule's hydrogen going straight to the NMe₂. In it Zr99 is bonded to O107, O89, O115, O88, O103, O149 and O83; O149 is bonded to H151, Hf120 and Zr99.", "eV": {"r²SCAN+rVV10": -1.15, "HSE06-D3(BJ)": -1.07, "rev-vdW-DF2": -1.18, "RPBE": -2.03, "ωB97M-V": -1.03}, "agreement": "The slab's 4 methods with dispersion agree on the sign, and span 0.15 eV, or 13% of r²SCAN+rVV10's value. RPBE, without dispersion, has the same sign as r²SCAN+rVV10."}, {"quantity": "reaction energy before anything leaves", "definition": "The energy of the path's end less that of the reactants apart.", "eV": {"r²SCAN+rVV10": -0.7, "HSE06-D3(BJ)": -0.65, "rev-vdW-DF2": -0.55, "RPBE": 0.07, "ωB97M-V": -0.61}, "agreement": "The slab's 4 methods with dispersion agree on the sign, and span 0.15 eV, or 21% of r²SCAN+rVV10's value. RPBE, without dispersion, has the opposite sign to r²SCAN+rVV10.", "zero_point_term_to_add_eV": {"r²SCAN+rVV10": 0.14}}, {"quantity": "desorption energy of what leaves", "definition": "The energy of the products apart less that of the path's end. It includes the surface's relaxation afterwards, and no barrier to it was searched for.", "eV": {"r²SCAN+rVV10": 0.14, "HSE06-D3(BJ)": 0.09, "rev-vdW-DF2": -0.01, "RPBE": -1.26, "ωB97M-V": 0.19}, "agreement": "The slab's 4 methods with dispersion lie on both sides of zero, and span 0.20 eV, or 143% of r²SCAN+rVV10's value. RPBE, without dispersion, has the opposite sign to r²SCAN+rVV10.", "zero_point_term_to_add_eV": {"r²SCAN+rVV10": -0.11}}], "notes": ["Where two minima follow each other on the path, the saddle between them wasn't located. They can differ in conformation or in bonding.", "The first search's path had its top at +0.10 eV from the reactants apart in r²SCAN+rVV10, and a saddle at which none of the step's bonds was clearly changing. So the search was repeated from another seed. That gave a path whose saddles and end reach +0.10 eV, and whose last energy, with any further reactions, is -0.56 eV. It was less sound or not clearly better, so this record gives the first. The first's last energy is -0.56 eV.", "No rate is given, since the barrier or the vibrations that were calculated don't support one."], "states": {"about": "All of these are r²SCAN+rVV10's, unless a key names another method. An atom's number is its place in the cell, and a bonded neighbour is any atom within about 1.3 times the sum of the covalent radii, which at a saddle can be a mere contact. Energies count from the surface before the step, with any arriving gas far away. An imaginary wavenumber is from DFT's curvature along a direction that the optimiser's model gave, so its size is a lower limit. Stiff vibrations are the harmonic ones above 1300 cm⁻¹, of the atoms around the reacting bonds alone. A slab's gap and edges are those of the whole thin slab at its k-points, surface states and underside included, so they aren't the material's own. Where a molecule has no bound empty level, its LUMO is a state of its box. The dipole is the whole cell's, and is positive where its positive end is on top.", "in_order": [{"state": "the surface before the step", "is": "a minimum", "lengths_Å": {"Hf120–N132": 2.11}, "bonded_neighbours_Å": {"Hf120": "N132 2.11, N141 2.23, O103 2.14, O113 2.19, O105 2.32, C124 2.58, C123 2.59, C125 2.59, C122 2.60, C121 2.61", "N132": "C131 1.45, C133 1.46, Hf120 2.11"}, "bader_charges_e": {"Hf120": 2.51, "N132": -1.23}, "gap_eV": {"r²SCAN+rVV10": 2.5, "HSE06-D3(BJ)": 3.38}, "band_edges_from_the_vacuum_eV": {"r²SCAN+rVV10": {"highest_filled": -4.8, "lowest_empty": -2.3}, "HSE06-D3(BJ)": {"highest_filled": -5.32, "lowest_empty": -1.94}}, "dipole_e_Å": 0.23}, {"state": "the arriving gas", "is": "a molecule of H₂O", "lengths_Å": {"O149–H150": 0.96}, "stiff_vibrations_per_cm": [1642, 3811, 3913], "bonded_neighbours_Å": {"O149": "H150 0.96, H151 0.96", "H150": "O149 0.96"}, "bader_charges_e": {"O149": -1.13, "H150": 0.57}, "homo_lumo_gap_eV": {"r²SCAN+rVV10": 7.22, "HSE06-D3(BJ)": 7.97}}, {"state": "the adsorbed complex", "is": "a minimum off the path, the lowest that was found with the gas whole, which may lie at another site", "energy_eV": -0.96, "lengths_Å": {"O149–H150": 0.96, "O149–Zr98": 2.49, "H151–O106": 1.84}, "bonded_neighbours_Å": {"Zr98": "O108 1.97, O91 2.07, O85 2.12, O101 2.19, O112 2.23, O82 2.23, O149 2.49", "O106": "Zr100 2.00, Zr96 2.06", "O149": "H150 0.96, H151 0.99, Zr98 2.49", "H150": "O149 0.96", "H151": "O149 0.99"}, "bader_charges_e": {"Zr98": 2.66, "O106": -1.28, "O149": -1.22, "H150": 0.6, "H151": 0.63, "sum over the atoms from the gas": 0.0}, "gap_eV": {"r²SCAN+rVV10": 2.53, "HSE06-D3(BJ)": 3.41}, "dipole_e_Å": 0.35, "other_bonds_since_the_reactants": "Zr98–O149 formed"}, {"state": "the path's start", "is": "a minimum", "energy_eV": -0.32, "lengths_Å": {"H150–N132": 2.04, "Hf120–O149": 4.13, "O149–H150": 0.98, "Hf120–N132": 2.14}}, {"state": "saddle 1", "is": "a saddle", "energy_eV": 0.1, "lengths_Å": {"H150–N132": 2.01, "Hf120–O149": 4.15, "O149–H150": 0.98, "Hf120–N132": 2.13}, "angles_deg": {"O149–H150–N132": 173, "Hf120–N132–H150": 106, "H150–O149–Hf120": 25, "N132–Hf120–O149": 43}, "imaginary_wavenumber_per_cm": 62, "bonded_neighbours_Å": {"Hf120": "O103 2.11, O105 2.17, O113 2.20, N132 2.13, N141 2.19, C121 2.51, C122 2.62", "N132": "C133 1.46, C131 1.46, Hf120 2.13", "O149": "H151 0.96, H150 0.98", "H150": "O149 0.98"}, "bader_charges_e": {"Hf120": 2.57, "N132": -1.24, "O149": -1.18, "H150": 0.59}, "gap_eV": {"r²SCAN+rVV10": 2.68, "HSE06-D3(BJ)": 3.55}, "dipole_e_Å": -0.08, "other_bonds_since_the_reactants": "Hf120–C123 and Hf120–C124 parted"}, {"state": "intermediate 1", "is": "a minimum", "energy_eV": -0.08, "lengths_Å": {"H150–N132": 1.96, "Hf120–O149": 3.95, "O149–H150": 0.98, "Hf120–N132": 2.1}, "other_bonds_since_the_reactants": "Hf120–C123, Hf120–C124 and Hf120–C125 parted"}, {"state": "intermediate 2", "is": "a minimum", "energy_eV": -0.06, "lengths_Å": {"H150–N132": 1.99, "Hf120–O149": 3.99, "O149–H150": 0.98, "Hf120–N132": 2.1}, "other_bonds_since_the_reactants": "Hf120–C123, Hf120–C124 and Hf120–C125 parted"}, {"state": "saddle 2", "is": "a saddle", "energy_eV": 0.09, "lengths_Å": {"H150–N132": 1.78, "Hf120–O149": 2.74, "O149–H150": 1.0, "Hf120–N132": 2.15}, "angles_deg": {"O149–H150–N132": 148, "Hf120–N132–H150": 80, "H150–O149–Hf120": 68, "N132–Hf120–O149": 65}, "imaginary_wavenumber_per_cm": 52, "bonded_neighbours_Å": {"Hf120": "O103 2.06, O105 2.13, O113 2.24, N132 2.15, N141 2.16, C121 2.52", "N132": "C131 1.46, C133 1.46, Hf120 2.15", "O149": "H151 0.96, H150 1.00", "H150": "O149 1.00"}, "bader_charges_e": {"Hf120": 2.6, "N132": -1.24, "O149": -1.21, "H150": 0.6}, "gap_eV": {"r²SCAN+rVV10": 2.85, "HSE06-D3(BJ)": 3.61}, "dipole_e_Å": 0.16, "other_bonds_since_the_reactants": "Hf120–C122, Hf120–C123, Hf120–C124 and Hf120–C125 parted"}, {"state": "the path's end", "is": "a minimum", "energy_eV": -0.7, "lengths_Å": {"H150–N132": 1.02, "Hf120–O149": 2.03, "O149–H150": 1.92, "Hf120–N132": 2.55}, "bonded_neighbours_Å": {"Hf120": "O149 2.03, O105 2.09, O103 2.14, O113 2.20, N141 2.19, N132 2.55, C121 2.63", "N132": "H150 1.02, C131 1.47, C133 1.47, Hf120 2.55", "O149": "H151 0.96, Hf120 2.03", "H150": "N132 1.02"}, "bader_charges_e": {"Hf120": 2.64, "N132": -1.11, "O149": -1.26, "H150": 0.42}, "gap_eV": {"r²SCAN+rVV10": 2.84, "HSE06-D3(BJ)": 3.58}, "dipole_e_Å": 0.24, "other_bonds_since_the_reactants": "Hf120–C122, Hf120–C123, Hf120–C124 and Hf120–C125 parted"}, {"state": "the surface after the step", "is": "a minimum", "lengths_Å": {"Hf120–O149": 1.95}, "stiff_vibrations_per_cm": [3916], "bonded_neighbours_Å": {"Hf120": "O149 1.95, O103 2.09, O105 2.11, O113 2.21, N141 2.14, C125 2.53, C121 2.61", "O149": "H151 0.96, Hf120 1.95"}, "bader_charges_e": {"Hf120": 2.63, "O149": -1.25}, "gap_eV": {"r²SCAN+rVV10": 2.73, "HSE06-D3(BJ)": 3.48}, "band_edges_from_the_vacuum_eV": {"r²SCAN+rVV10": {"highest_filled": -5.53, "lowest_empty": -2.8}, "HSE06-D3(BJ)": {"highest_filled": -5.94, "lowest_empty": -2.46}}, "dipole_e_Å": -0.07, "other_bonds_since_the_reactants": "Hf120–C122, Hf120–C123 and Hf120–C124 parted"}, {"state": "the leaving gas", "is": "a molecule of C₂H₇N", "lengths_Å": {"H150–N132": 1.01}, "bonded_neighbours_Å": {"N132": "H150 1.01, C131 1.45, C133 1.45", "H150": "N132 1.01"}, "bader_charges_e": {"N132": -1.03, "H150": 0.34}, "homo_lumo_gap_eV": {"r²SCAN+rVV10": 5.15, "HSE06-D3(BJ)": 5.6}}]}, "structures": {"about": "Positions in Å of the reacting groups and the atoms that hold them, with the vacuum along +z. The slab is periodic in its plane, so two bonded atoms may be printed a cell apart. The minima and saddles are r²SCAN+rVV10's.", "the path's start": "Hf120 1.56 4.89 18.36; C131 -0.04 2.15 18.62; N132 1.08 2.94 19.11; C133 1.96 2.01 19.81; H134 -0.68 1.81 19.46; H135 -0.67 2.70 17.92; H136 0.31 1.23 18.13; H137 2.85 2.48 20.21; H138 1.43 1.52 20.65; H139 2.28 1.21 19.13; O149 -0.30 3.42 21.74; H150 0.17 3.35 20.88; H151 -0.12 2.58 22.18", "saddle 1": "Hf120 1.54 4.95 18.25; C131 0.04 2.19 18.70; N132 1.11 3.08 19.16; C133 2.04 2.26 19.93; H134 -0.58 1.85 19.54; H135 -0.60 2.66 17.97; H136 0.47 1.27 18.25; H137 2.72 2.86 20.53; H138 1.49 1.60 20.62; H139 2.62 1.60 19.27; O149 -0.14 3.62 21.81; H150 0.25 3.51 20.92; H151 0.26 2.92 22.34", "saddle 2": "Hf120 1.42 5.00 18.25; C131 0.22 2.23 19.18; N132 1.35 3.14 19.32; C133 2.49 2.36 19.79; H134 0.00 1.71 20.12; H135 -0.68 2.76 18.90; H136 0.43 1.45 18.43; H137 3.41 2.96 19.83; H138 2.32 1.97 20.80; H139 2.68 1.51 19.13; O149 0.86 5.24 20.91; H150 0.98 4.29 20.63; H151 1.62 5.45 21.47", "the path's end": "Hf120 1.48 5.06 18.32; C131 0.04 1.78 18.89; N132 1.02 2.77 19.34; C133 2.25 2.11 19.81; H134 0.02 0.91 19.56; H135 -0.96 2.21 18.88; H136 0.31 1.42 17.90; H137 2.94 2.85 20.21; H138 2.03 1.38 20.60; H139 2.71 1.58 18.97; O149 1.16 5.11 20.32; H150 0.65 3.27 20.14; H151 1.68 5.59 20.97"}, "notes_on_the_results": {"doubts": ["The path's start lies 0.64 eV above the adsorbed complex. No path up to it was converged, so a higher saddle may lie there. Or a much easier way may start from that complex.", "At saddle 1 none of the step's own bonds is clearly forming or breaking: each is either well beyond a bond's length or little changed by the unstable mode, in which H129 moves most. So it's either a very loose saddle or that of another motion on the way, such as a group's turning. Values that rest on it are this path's, and a better path may lie lower.", "In the adsorbed complex, from which the barrier counts, the gas is bonded to Zr98 and not to the reacting site. It binds there by 0.96 eV in r²SCAN+rVV10, so much of that value may be its release, and not the reaction's own barrier."]}, "run_times": ["search for the lowest product with the learned potential PET-MAD and D3(BJ), 2 runs (151 to 158 atoms): 785 to 957 s each on 16 vCPUs (AMD EPYC).", "first guesses at the step's saddles with the learned potential PET-MAD and D3(BJ), 3 runs (151 to 158 atoms): 463 to 774 s each on 16 vCPUs (AMD EPYC, Intel Xeon).", "relaxations with a learned potential, and not DFT, 4 runs (141 to 151 atoms): 37 to 63 s each on one shared H100.", "checks of the proposed structures with the learned potential PET-MAD and D3(BJ), 4 runs (151 to 158 atoms): 102 to 652 s each on 8 vCPUs (AMD EPYC, Intel Xeon).", "r²SCAN+rVV10 relaxation in our DFT code, with the learned potential PET-MAD choosing the steps, 22 runs (120 to 151 atoms): 49 to 303 s each on 16 vCPUs (AMD EPYC, Intel Xeon).", "r²SCAN+rVV10 single point in our DFT code, with a search for lower electronic states, 34 runs (120 to 151 atoms): 85 to 651 s each on 16 vCPUs (AMD EPYC, AMD EPYC 9755, Intel Xeon, Intel Xeon 6975P-C).", "r²SCAN+rVV10 relaxation of a molecule in our DFT code, with the learned potential PET-MAD choosing the steps (38 atoms): 103 s on 16 vCPUs (AMD EPYC).", "r²SCAN+rVV10 single point of a molecule in our DFT code, with a search for lower electronic states (38 atoms): 48 s on 16 vCPUs (AMD EPYC).", "search for the step's paths with the learned potential PET-MAD and D3(BJ), 2 runs (151 atoms): 6,572 to 7,795 s each on 16 vCPUs (AMD EPYC, Intel Xeon).", "searches for saddles and their ends with a learned potential, and not DFT, 6 runs (151 atoms): 42 to 630 s each on one shared H100.", "turning groups about their bonds, with no energies, 2 runs: 3 to 5 s each on 4 vCPUs (AMD EPYC).", "r²SCAN+rVV10 relaxation of a molecule in our DFT code, with the learned potential PET-MAD choosing the steps, 4 runs (3 to 10 atoms): 12 to 62 s each on 8 vCPUs (AMD EPYC, Intel Xeon).", "r²SCAN+rVV10 single point of a molecule in our DFT code, with a search for lower electronic states, 4 runs (3 to 10 atoms): 15 to 74 s each on 8 vCPUs (AMD EPYC, AMD EPYC 9755, Intel Xeon).", "r²SCAN+rVV10 search for saddles and their ends in our DFT code, with the learned potential PET-MAD choosing the steps, 4 runs (151 atoms): 1,091 to 3,513 s each on 16 vCPUs (AMD EPYC, Intel Xeon).", "rev-vdW-DF2 single point in our DFT code, with a search for lower electronic states, 2 runs (141 to 148 atoms): 106 to 188 s each on 16 vCPUs (Intel Xeon).", "RPBE single point in our DFT code, with a search for lower electronic states, 2 runs (141 to 148 atoms): 31 to 128 s each on 16 vCPUs (AMD EPYC).", "HSE06-D3(BJ) single point in our DFT code, with a search for lower electronic states, 2 runs (141 to 148 atoms): 19 to 32 s each on one H100.", "ωB97M-V single point in our DFT code, with a search for lower electronic states, 2 runs (141 to 148 atoms): 39 to 40 s each on one H100.", "rev-vdW-DF2 single point of a molecule in our DFT code, with a search for lower electronic states, 3 runs (3 to 10 atoms): 11 to 49 s each on 8 vCPUs (AMD EPYC, Intel Xeon).", "RPBE single point of a molecule in our DFT code, with a search for lower electronic states, 3 runs (3 to 10 atoms): 6 to 27 s each on 8 vCPUs (AMD EPYC, Intel Xeon).", "HSE06-D3(BJ) single point of a molecule in our DFT code, with a search for lower electronic states, 3 runs (3 to 10 atoms): 12 to 22 s each on 8 vCPUs (AMD EPYC, Intel Xeon).", "ωB97M-V single point of a molecule in our DFT code, with a search for lower electronic states, 3 runs (3 to 10 atoms): 34 to 127 s each on 8 vCPUs (AMD EPYC, Intel Xeon).", "rev-vdW-DF2 single points on 5 structures in our DFT code, with a search for lower electronic states, 2 runs (151 atoms): 283 to 421 s each on 16 vCPUs (AMD EPYC, Intel Xeon).", "RPBE single points on 5 structures in our DFT code, with a search for lower electronic states, 2 runs (151 atoms): 277 to 315 s each on 16 vCPUs (AMD EPYC 9755, Intel Xeon 6975P-C).", "HSE06-D3(BJ) single points on 5 structures in our DFT code, with a search for lower electronic states, 2 runs (151 atoms): 91 to 119 s each on one H100.", "ωB97M-V single points on 5 structures in our DFT code, with a search for lower electronic states, 2 runs (151 atoms): 185 to 218 s each on one H100.", "r²SCAN+rVV10 force constants by finite differences in our DFT code, 10 runs (141 to 151 atoms): 151 to 1,399 s each on 16 vCPUs (AMD EPYC, AMD EPYC 9755, Intel Xeon, Intel Xeon 6975P-C).", "r²SCAN+rVV10 force constants by finite differences in our DFT code, 3 runs (3 to 10 atoms): 35 to 208 s each on 8 vCPUs (AMD EPYC, Intel Xeon)."]}